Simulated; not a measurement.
{"formula": "V3WMo", "space_group": "C2/m", "property": "electric field gradients and quadrupole couplings", "method": {"name": "r²SCAN", "program": "dft", "known_error": "In our tests on 74 crystals, 83 quadrupole couplings of various elements lay typically 10% from the measured ones, and within 25% four times in five, though small ones can be far off."}, "notes": ["The gradients are for atoms at rest. Vzz is the tensor's principal value of largest size. A coupling is the size of eQVzz/h, for the isotope's tabulated quadrupole moment Q (Stone, IAEA, INDC(NDS)-0833, 2021). A site's number counts its element's sites in the structure's order.", "Spin–orbit coupling is left out, which can move the gradients at and beside W. In our tests it moved some heavy elements' by next to nothing, and Bi's in Bi₂Se₃ by over half.", "We haven't compared a gradient at W with measurement, so the known error doesn't cover it."], "caution": "Some of these results are doubtful; see the notes after them.", "values": {"sites": {"V1": {"Vzz_1e21_V_per_m2": -0.71, "asymmetry": 0.01, "Vzz_axis": "along a (along its bonds to V and W)", "isotope": "51V", "quadrupole_coupling_size_MHz": 0.89, "highest_NQR_line_MHz": 0.191}, "V2": {"Vzz_1e21_V_per_m2": 1.03, "asymmetry": 1.0, "isotope": "51V", "quadrupole_coupling_size_MHz": 1.29, "highest_NQR_line_MHz": 0.247}, "V3": {"Vzz_1e21_V_per_m2": 0.48, "asymmetry": 0.99, "isotope": "51V", "quadrupole_coupling_size_MHz": 0.606, "highest_NQR_line_MHz": 0.116}, "W": {"Vzz_1e21_V_per_m2": -1.43, "asymmetry": 0.8}, "Mo": {"Vzz_1e21_V_per_m2": -0.66, "asymmetry": 0.95, "isotope": "95Mo", "quadrupole_coupling_size_MHz": 0.351, "highest_NQR_line_MHz": 0.094}}}, "structure": {"cell": {"a": 12.52, "b": 4.295, "c": 5.325, "beta": 98.29}, "sites": [["V", "4i", 0.0017, 0, 0.2468], ["V", "4i", 0.1986, 0, 0.6474], ["V", "4i", 0.3998, 0, 0.0483], ["W", "4i", 0.1988, 0, 0.1456], ["Mo", "4i", 0.4013, 0, 0.5493]], "relaxed_in": "r²SCAN", "starting_structure": "a calculated one from the Alexandria database"}, "ground_state": {"method": "r²SCAN", "program": "dft", "energy_above_hull_meV_per_atom": 10, "magnetic_order": "none"}, "notes_on_the_results": {"notes": ["At V3, a coarser mesh of k-points changes the gradient by 5%.", "By Löwdin's projections, V1's d orbitals hold 3.95 electrons, and dxy + dx²−y² − (dxz + dyz)/2 − dz² is −0.05, with z along the axis of Vzz; V2's d orbitals hold 3.95 electrons, and dxy + dx²−y² − (dxz + dyz)/2 − dz² is +0.04, with z along the axis of Vzz; V3's d orbitals hold 3.97 electrons, and dxy + dx²−y² − (dxz + dyz)/2 − dz² is +0.05, with z along the axis of Vzz. These counts move charge from anions to cations, so they compare only between sites with like neighbours, and to about 0.03 electron. A positive imbalance makes Vzz more positive, but uneven p orbitals, which aren't counted, often outweigh it.", "At W and Mo, a coarser mesh of k-points may change the gradient by up to a quarter, or by 0.04 × 10²¹ V/m² where it is small.", "Where the asymmetry is near 1, Vzz's sign and axis say little."]}, "run_times": {"this_property": ["r²SCAN single point with electric field gradients, 2 runs (10 atoms): 30 s (1,350 k-points) and 49 s (3,120 k-points) on 16 vCPUs (AMD EPYC).", "r²SCAN single point (10 atoms, 672 k-points): 23 s on 16 vCPUs (AMD EPYC).", "Together these used 27 vCPU-minutes."]}}